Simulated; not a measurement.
{"formula": "Sb2TeS2", "space_group": "R3m", "property": "Seebeck coefficient against doping and temperature", "of": {"carriers": "electrons"}, "method": {"name": "Boltzmann equation at a constant relaxation time, on r²SCAN's bands with spin–orbit coupling and without rVV10", "program": "The DFT code and BoltzTraP2 26.3.1", "known_error": "In our tests on 18 doped crystals with gaps under 1 eV in r²SCAN, it missed 76 measured coefficients by 24 μV/K in the median, and nine in ten by under 100. Our checks add no k-points between the lines that a note describes, so a value can occasionally be off by several times what they show, above all where many bands cross near an edge, as in a supercell."}, "notes": ["Each mass is that of one parabolic band with as many electrons and the same conductivity or Seebeck coefficient. Those are of the electrons alone, and count the undoped crystal's own among them.", "The values without an axis are for grains of all orientations side by side.", "While one sign of carrier conducts, the coefficient depends on how the relaxation time changes with energy, and not on its length. The second set of values has scattering in proportion to the density of states, which in doped crystals missed measurements by more, nearly always falling short, and sometimes had the wrong sign.", "Doping only moves the Fermi level in the static crystal's bands, which is crude at 10²¹ per cm³. Phonon drag and polarons are left out, and whether the crystal can be so doped or so heated isn't calculated.", "The remaining notes are on the crystal's structure and ground state.", "Without spin–orbit coupling, a narrow gap in r²SCAN+rVV10 of a compound of Sb, Te, Hg or Tl can be too wide as well as too narrow.", "With spin–orbit coupling a gap in r²SCAN+rVV10 is usually too narrow, so it needn't be nearer the real one than the gap without."], "caution": "Some of these results are doubtful; see the notes after them.", "structure": {"cell": {"a": 4.026, "c": 28.719}, "sites": [["Sb", "3a", 0, 0, 0], ["Sb", "3a", 0, 0, 0.2121], ["Te", "3a", 0, 0, 0.3958], ["S", "3a", 0, 0, 0.6048], ["S", "3a", 0, 0, 0.8312]], "relaxed_in": "r²SCAN+rVV10", "starting_structure": "a calculated one from the Alexandria database"}, "values": {"net_doping_per_cm3": [1e+18, 1e+19, 1e+20, 1e+21], "seebeck_coefficient_microvolt_per_K": {"300 K": [-419, -224, -73, -42], "600 K": [-308, -305, -133, -79], "900 K": [26, -206, -186, -108]}, "seebeck_coefficient_with_scattering_by_density_of_states_microvolt_per_K": {"300 K": [-392, -195, -37, 10], "600 K": [-394, -264, -93, 8], "900 K": [-241, -267, -130, -2]}, "seebeck_coefficient_by_axis_microvolt_per_K": {"a": {"300 K": [-421, -227, -77, -36], "600 K": [-350, -311, -138, -70], "900 K": [-37, -238, -188, -98]}, "c": {"300 K": [-405, -209, -40, -89], "600 K": [-83, -264, -85, -145], "900 K": [287, 3, -164, -176]}}, "conductivity_over_relaxation_time_1e18_per_ohm_m_s": {"300 K": [0.067, 0.66, 5.7, 43], "600 K": [0.083, 0.6, 5.4, 44], "900 K": [0.56, 0.77, 5.1, 44]}, "conductivity_over_relaxation_time_by_axis_1e18_per_ohm_m_s": {"a": {"300 K": [0.085, 0.84, 7.6, 58], "600 K": [0.11, 0.78, 7.3, 58], "900 K": [0.67, 1.0, 7.0, 57]}, "c": {"300 K": [0.031, 0.3, 2.0, 14], "600 K": [0.039, 0.22, 1.6, 16], "900 K": [0.33, 0.31, 1.4, 17]}}, "undoped_seebeck_coefficient_microvolt_per_K": {"300 K": null, "600 K": 82, "900 K": 66}, "undoped_seebeck_coefficient_with_scattering_by_density_of_states_microvolt_per_K": {"300 K": null, "600 K": -263, "900 K": -229}, "undoped_seebeck_coefficient_by_axis_microvolt_per_K": {"a": {"300 K": null, "600 K": -3, "900 K": 1}, "c": {"300 K": 511, "600 K": 367, "900 K": 316}}, "undoped_conductivity_over_relaxation_time_1e18_per_ohm_m_s": {"300 K": 0.00015, "600 K": 0.058, "900 K": 0.55}, "undoped_conductivity_over_relaxation_time_by_axis_1e18_per_ohm_m_s": {"a": {"300 K": 0.00017, "600 K": 0.067, "900 K": 0.66}, "c": {"300 K": 0.00012, "600 K": 0.04, "900 K": 0.34}}, "undoped_carriers_of_each_sign_per_cm3": {"300 K": 1100000000000000.0, "600 K": 4.8e+17, "900 K": 5.2e+18}, "fermi_level_above_the_conduction_band_bottom_eV": {"300 K": [-0.07, 0.0, 0.12, 0.49], "600 K": [-0.18, -0.06, 0.1, 0.47], "900 K": [-0.19, -0.13, 0.07, 0.45]}, "conductivity_mass_in_electron_masses": {"300 K": [0.42, 0.43, 0.49, 0.65], "600 K": [0.47, 0.48, 0.53, 0.64], "900 K": [0.52, 0.52, 0.55, 0.65]}, "seebeck_mass_in_electron_masses": {"300 K": [0.56, 0.55, 0.54, 1.4], "600 K": [0.54, 0.54, 0.55, 1.4], "900 K": [0.58, 0.59, 0.62, 1.3]}, "highest_power_factor_over_relaxation_time_1e10_W_per_m_K2_s": {"300 K": 7.7, "600 K": 28, "900 K": 51}, "doping_at_that_power_factor_per_cm3": {"300 K": 1e+21, "600 K": 1e+21, "900 K": 1e+21}, "seebeck_coefficient_at_that_power_factor_microvolt_per_K": {"300 K": -42, "600 K": -79, "900 K": -108}, "with_a_coefficient_of_at_least_100_microvolt_per_K": {"highest_power_factor_over_relaxation_time_1e10_W_per_m_K2_s": {"300 K": 3.7, "600 K": 9.5}, "doping_at_that_power_factor_per_cm3": {"300 K": 3e+19, "600 K": 9e+19}, "seebeck_coefficient_at_that_power_factor_microvolt_per_K": {"300 K": -149, "600 K": -142}}, "gap_of_these_bands_eV": 0.5}, "ground_state": {"method": "r²SCAN+rVV10", "program": "dft", "energy_above_hull_meV_per_atom": 44, "magnetic_order": "none"}, "notes_on_the_results": {"notes": ["The undoped crystal's own electrons and holes change the coefficient by 10 μV/K or more up to 10¹⁸ per cm³ at 600 K and up to 10¹⁹ at 900 K, and the second set's often at heavier doping and lower temperature too. Those values, of which some even have their sign reversed, hang on the gap, and on giving electrons and holes the same relaxation time. r²SCAN usually makes a gap too narrow. HSE06 gives these bands a gap of 0.70 eV.", "The bands have a gap of 0.50 eV, against a gap of 0.81 eV without spin–orbit coupling.", "Within 0.3 eV of their bottom, the conduction bands have minima at a point near k = (0.02, 0.03, 0.02) (one valley, in one spin–orbit branch). Here k is in the reciprocal axes of the conventional cell. Valleys with a barrier of under 15 meV between them count as one. Where the coupling parts the spins, a valley that is named for a point may lie beside it. Where two bands cross, the interpolation can make the crossing look like a valley.", "The sums count the calculated bands' states within 1.2 eV of the band edges, with BoltzTraP2's limit on the Fermi function's argument (fd._FD_XMAX) set to 60. For the second set, our script finds the mean squared velocity at each energy in bins of 0.005 meV, on up to eight randomly shifted k-meshes.", "BoltzTraP2 interpolated the bands from 2,187 k-points that symmetry leaves distinct, and misses further points near the edges by about 2 meV. The crystal's lattice planes lie up to 9.6 Å apart, so each k-point near a band edge was put on a line of 16 across the zone, at right angles to those planes. As a check, the sums were repeated with lines of half as many, and with a Fourier series that is smoother from one line to the next, each time with other random shifts. That changes the given tables of Seebeck coefficients and conductivities by 5% or less, with a coefficient's size taken as at least 86 μV/K and at most 500. Any that it changes by over 5%, or doesn't give, is null, as is an axis's coefficient wherever its conductivity is. So is any mass or power factor that rests on one, or itself changes by over 10%, or whose best doping isn't settled.", "The undoped values hang on the gap, and the coefficient above all on the assumption that electrons and holes have the same relaxation time. At 600 and 900 K the two sets disagree even in its sign, so the bands alone don't settle it. At 300 K they hold only for a perfect crystal, since a real one's defects can outnumber so few carriers.", "The highest power factor is sought among the dopings of 10¹⁷ to 10²¹ per cm³ that give the coefficient the carriers' own sign, and leave the Fermi level within 0.5 eV of the gap. At 300, 600 and 900 K it is still rising at one of those limits. At 300 and 600 K its coefficient is under 100 μV/K in size, so the carriers' own conduction of heat would leave a poor thermoelectric."]}, "run_times": {"this_property": ["r²SCAN single point, 2 runs (5 atoms): 8 s (100 k-points) and 9 s (392 k-points) on 4 vCPUs (Intel Xeon).", "r²SCAN single point with band energies, 6 runs (5 atoms, 200 k-points): from 7 s (bands at 60 k-points) to 16 s (bands at 104 k-points) on 4 vCPUs, summing to 70 s.", "r²SCAN+SOC single point with band energies, 3 runs (5 atoms, 147 k-points): from 9 s (bands at 48 k-points) to 28 s (bands at 242 k-points) on 16 vCPUs (AMD EPYC), summing to 63 s.", "r²SCAN+SOC single point with band energies, 8 runs (5 atoms, 147 k-points): from 14 s (bands at 8 k-points) to 4.0 min (bands at 246 k-points) on 4 vCPUs, summing to 21 min.", "BoltzTraP2, band interpolation and Boltzmann transport (5 atoms, 12 bands, 2,187 irreducible k-points): 2.4 min on 16 vCPUs (AMD EPYC).", "BoltzTraP2, band interpolation and Boltzmann transport, 2 runs (5 atoms, 12 bands): 65 s (2,187 irreducible k-points) and 73 s (1,111 irreducible k-points) on 4 vCPUs (AMD EPYC).", "BoltzTraP2, band interpolation and search for valleys (5 atoms, 12 bands, 467 irreducible k-points): 22 s on 4 vCPUs (Intel Xeon).", "Together these used 2.6 vCPU-hours."]}}